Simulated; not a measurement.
{"series": "on bare Ge(100), with buckled dimers (p(2×2)): HfCl₄ loses one Cl after another, the first as it arrives from the gas", "what_changes": "the number of ligands already lost", "about": "These values are gathered from the members' own records, and the series may have further members that aren't given here. A pair of members is compared in the methods that have both. The methods disagree on it if two put it in opposite orders, each by more than any stated margin, and it's otherwise too close to tell if one is within that margin. Signs are counted likewise. A percentage is null where the mean size is within the margin. Agreement between methods doesn't show that they're right.", "quantities": [{"quantity": "the barrier from the lowest earlier minimum on the surface to the saddle, in eV", "methods_and_checks": [{"for": ["0"], "about": "Plane-wave PAW DFT on slabs in the DFT code, with no zero-point terms. A learned potential proposed the structures, r²SCAN+rVV10 converged them, and any other method is a single point on those. This sort of step missed our check against measurements. Against 2 measured activation energies of water's and methanol's sticking on Si(001), with zero-point terms added, r²SCAN+rVV10 was off by 0.45 eV on average (123% of their mean size), and too low in each. On the same structures the error was 0.27 eV (74%) in HSE06-D3(BJ), 0.33 eV (92%) in rev-vdW-DF2, 0.15 eV (40%) in RPBE. An apparent activation energy of sticking is only a rough measure of the saddle's energy from the gas. No precursor was checked. RPBE has no dispersion term, so can put a state that dispersion binds, as it does a large adsorbed molecule, far too high. The methods' agreement is therefore also counted without it."}, {"for": ["1"], "about": "Plane-wave PAW DFT on slabs in the DFT code, with no zero-point terms. A learned potential proposed the structures, r²SCAN+rVV10 converged them, and any other method is a single point on those. This sort of step hasn't been checked against measurements. Where 17 of our saddles' energies from the gas were set against experiments, mostly for small molecules on silicon and metals, r²SCAN+rVV10 was off by 0.38 eV on average (70% of their mean size), and too low in 16. On the same structures the error was 0.30 eV (55%) in rev-vdW-DF2, 0.28 eV (51%) in RPBE. RPBE has no dispersion term, so can put a state that dispersion binds, as it does a large adsorbed molecule, far too high. The methods' agreement is therefore also counted without it."}], "members": [{"member": "0", "r²SCAN+rVV10": 0.18, "HSE06-D3(BJ)": 0.15, "rev-vdW-DF2": 0.2, "RPBE": 0.19}, {"member": "1", "note": "Its own record lists a doubt.", "r²SCAN+rVV10": 1.58, "HSE06-D3(BJ)": 1.74, "rev-vdW-DF2": 1.51, "RPBE": 1.56}], "agreement": {"margin": 0.03, "all methods but RPBE": {"on_each_member's_sign": {"agree": 2, "disagree": 0}, "on_each_pair's_order": {"agree": 1, "disagree": 0}}, "all methods": {"on_each_member's_sign": {"agree": 2, "disagree": 0}, "on_each_pair's_order": {"agree": 1, "disagree": 0}}, "HSE06-D3(BJ) against r²SCAN+rVV10": {"on_each_member's_sign": {"agree": 2, "disagree": 0}, "on_each_pair's_order": {"agree": 1, "disagree": 0}, "mean_difference": 0.065, "mean_absolute_difference_as_percent_of_the_mean_size": 10.8, "mean_absolute_difference_in_changes_between_members_as_percent_of_their_mean_size": 13.6}, "rev-vdW-DF2 against r²SCAN+rVV10": {"on_each_member's_sign": {"agree": 2, "disagree": 0}, "on_each_pair's_order": {"agree": 1, "disagree": 0}, "mean_difference": -0.025, "mean_absolute_difference_as_percent_of_the_mean_size": 5.1, "mean_absolute_difference_in_changes_between_members_as_percent_of_their_mean_size": 6.4}, "RPBE against r²SCAN+rVV10": {"on_each_member's_sign": {"agree": 2, "disagree": 0}, "on_each_pair's_order": {"agree": 1, "disagree": 0}, "mean_difference": -0.005, "mean_absolute_difference_as_percent_of_the_mean_size": 1.7, "mean_absolute_difference_in_changes_between_members_as_percent_of_their_mean_size": 2.1}}}, {"quantity": "the largest rise on the whole way from the reactants to the products, any desorption included, in eV", "methods_and_checks": [{"for": ["0"], "about": "Plane-wave PAW DFT on slabs in the DFT code, with no zero-point terms. A learned potential proposed the structures, r²SCAN+rVV10 converged them, and any other method is a single point on those. This sort of step missed our check against measurements. Against 2 measured activation energies of water's and methanol's sticking on Si(001), with zero-point terms added, r²SCAN+rVV10 was off by 0.45 eV on average (123% of their mean size), and too low in each. On the same structures the error was 0.27 eV (74%) in HSE06-D3(BJ), 0.33 eV (92%) in rev-vdW-DF2, 0.15 eV (40%) in RPBE. An apparent activation energy of sticking is only a rough measure of the saddle's energy from the gas. No precursor was checked. RPBE has no dispersion term, so can put a state that dispersion binds, as it does a large adsorbed molecule, far too high. The methods' agreement is therefore also counted without it."}, {"for": ["1"], "about": "Plane-wave PAW DFT on slabs in the DFT code, with no zero-point terms. A learned potential proposed the structures, r²SCAN+rVV10 converged them, and any other method is a single point on those. This sort of step hasn't been checked against measurements. Where 17 of our saddles' energies from the gas were set against experiments, mostly for small molecules on silicon and metals, r²SCAN+rVV10 was off by 0.38 eV on average (70% of their mean size), and too low in 16. On the same structures the error was 0.30 eV (55%) in rev-vdW-DF2, 0.28 eV (51%) in RPBE. RPBE has no dispersion term, so can put a state that dispersion binds, as it does a large adsorbed molecule, far too high. The methods' agreement is therefore also counted without it."}], "members": [{"member": "0", "r²SCAN+rVV10": 0.18, "HSE06-D3(BJ)": 0.15, "rev-vdW-DF2": 0.2, "RPBE": 0.19}, {"member": "1", "note": "Its own record lists a doubt.", "r²SCAN+rVV10": 1.58, "HSE06-D3(BJ)": 1.74, "rev-vdW-DF2": 1.51, "RPBE": 1.56}], "agreement": {"margin": 0.03, "all methods but RPBE": {"on_each_member's_sign": {"agree": 2, "disagree": 0}, "on_each_pair's_order": {"agree": 1, "disagree": 0}}, "all methods": {"on_each_member's_sign": {"agree": 2, "disagree": 0}, "on_each_pair's_order": {"agree": 1, "disagree": 0}}, "HSE06-D3(BJ) against r²SCAN+rVV10": {"on_each_member's_sign": {"agree": 2, "disagree": 0}, "on_each_pair's_order": {"agree": 1, "disagree": 0}, "mean_difference": 0.065, "mean_absolute_difference_as_percent_of_the_mean_size": 10.8, "mean_absolute_difference_in_changes_between_members_as_percent_of_their_mean_size": 13.6}, "rev-vdW-DF2 against r²SCAN+rVV10": {"on_each_member's_sign": {"agree": 2, "disagree": 0}, "on_each_pair's_order": {"agree": 1, "disagree": 0}, "mean_difference": -0.025, "mean_absolute_difference_as_percent_of_the_mean_size": 5.1, "mean_absolute_difference_in_changes_between_members_as_percent_of_their_mean_size": 6.4}, "RPBE against r²SCAN+rVV10": {"on_each_member's_sign": {"agree": 2, "disagree": 0}, "on_each_pair's_order": {"agree": 1, "disagree": 0}, "mean_difference": -0.005, "mean_absolute_difference_as_percent_of_the_mean_size": 1.7, "mean_absolute_difference_in_changes_between_members_as_percent_of_their_mean_size": 2.1}}}]}